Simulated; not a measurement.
{"formula": "TaB2", "space_group": "P6/mmm", "property": "dilute substitutional solute", "of": {"solute": "V", "on_the_site_of": "Ta"}, "method": {"name": "r²SCAN supercell, relaxed in a fixed cell and corrected for its strain", "program": "dft", "known_error": "In pure non-magnetic metals, plain r²SCAN missed 22 measured heats of solution by 0.13 eV on average and up to 0.5, 32 changes of volume by 0.6 Å³ and up to 3.8, with transition metals' the worst, and 18 bindings with a vacancy by 0.07 eV and up to 0.2, and all three heats at saturation were 0.3 to 0.7 eV too high; no compound was checked."}, "notes": ["One atom of V took the place of one of Ta in a supercell of 81 atoms that repeats every 9.3 Å, and the atoms were relaxed in the fixed cell.", "No site between the atoms was calculated. Each relaxation kept its starting symmetry, so a lower form with less would have been missed. Zero-point motion and the entropy of vibrations are left out.", "The values leave out spin–orbit coupling."], "structure": {"cell": {"a": 3.09, "c": 3.306}, "sites": [["Ta", "1a", 0, 0, 0], ["B", "2d", "1/3", "2/3", 0.5]], "relaxed_in": "r²SCAN", "starting_structure": "a measured one from the Crystallography Open Database"}, "values": {"replaces": "Ta", "heat_of_solution_from_its_element_eV": -1.64, "chemical_potential_of_the_replaced_atom_for_that_heat_from_its_element_eV": -1.32, "heat_of_solution_at_saturation_eV": -0.2, "change_of_volume_Å3_per_solute_atom": -2.6, "solute_moment_μB": 1.2}, "ground_state": {"method": "r²SCAN", "program": "dft", "energy_above_hull_meV_per_atom": 65, "magnetic_order": "none"}, "notes_on_the_results": {"notes": ["Its heat of solution on Ta is −1.64 eV, counted from bcc V (space group Im-3m), so dissolving it gives off heat. That is for the growth of the host that favours the solute most, with a chemical potential, counted from the element at 0 K, of −1.32 eV for Ta, in equilibrium with solid Ta₅B₁₂ from our own calculations. At saturation the heat on Ta is −0.20 eV, with chemical potentials, counted from the elements at 0 K, of −1.43 eV for V and −1.32 eV for Ta, in equilibrium with solid Ta₅B₁₂ from our own calculations and solid V₂B₃ from the Materials Project. That heat depends on how stable solid Ta₅B₁₂ really is, for which only a predicted structure was used. With little or no cost even then, it may dissolve far beyond the dilute limit, or form a compound that isn't listed. The other elements' sites weren't calculated, and may be cheaper. The host lies 65 meV per atom above its competing phases, which set the chemical potentials. Its own atoms' are on average that much higher, and one element's may be several times that, which would shift the heats.", "Relaxing moves the nearest atoms: 12 B by 0.03 Å inwards on average. By the cell's stress and the host's bulk modulus, each atom of V would shrink the crystal by 2.6 Å³, or 28% of a mean atom's volume. The V has a moment of 1.18 μB. A real solute's may fluctuate or be screened, which this calculation can't show, and its size and heat depend on it. The cell has a net moment of 1.56 μB, along the solute's."]}, "run_times": {"this_property": ["Choice of a supercell: 3 s on 16 vCPUs (AMD EPYC).", "r²SCAN single point, 3 runs (3 atoms, 7,938 k-points): 9 to 10 s each on 4 vCPUs, summing to 29 s.", "r²SCAN single point, 2 runs (81 atoms, spin-polarised): 26 s (3×3×3 k-mesh) and 2.3 min (294 k-points) on 16 vCPUs (AMD EPYC).", "r²SCAN relaxation in a fixed cell, 3 runs (81 atoms, 3×3×3 k-mesh): from 20 s (5 steps) to 41 s (spin-polarised, 4 steps) on 16 vCPUs (AMD EPYC), summing to 83 s.", "Together these used 68 vCPU-minutes.", "Its runs, timed or not, include those on the perfect crystal, but not any shared ones behind its elements' energies and its competing phases."]}}